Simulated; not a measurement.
{"property": "XPS core-level shifts at a defect", "host": "bixbyite Y₂O₃", "formula": "Y2O3", "space_group": "Ia-3", "defect": "F on a site of O", "symbol": "F_O(-1)", "charge": -1, "series": ["Core-level shifts of F in bixbyite Y₂O₃", "Core-level shifts of the host's atoms around a guest on a site of O in bixbyite Y₂O₃"], "method": "Every value is calculated by DFT, and not measured, in the plane-wave PAW program VASP 6.6.1. The cell has 160 sites, on a lattice from r²SCAN in our DFT code, with one mean-value k-point, a cutoff of 410 eV and the PAW files F, O and Y_sv. The start is the lowest state of this charge in an earlier search of many sites, shapes and spins, in r²SCAN and HSE06. Its relaxation is in the meta-GGA r²SCAN, as a closed shell. That state's bonds, charges and core levels are used to choose at most three atoms, within 5.5 Å of the defect. On that structure, r²SCAN, the screened hybrid HSE06 and the GGA PBEsol give each one's binding energy as the difference of two total energies (ΔSCF), without and with a whole core hole. Its electron leaves the cell, the valence electrons relax, and the atoms and the other core electrons are held. The hole has no spin, and there is no spin–orbit coupling. Such an energy holds a constant of the PAW file, so only its shift is given, from a reference in the same supercell. Our own code aligns each cell with the perfect one by its far atoms' core levels, and takes out the potential of a charged defect's images, as Kumagai and Oba's point charges (Phys. Rev. B 89, 195205) in the crystal's calculated static permittivity. Bader charges are from critic2, with the smooth valence density summed in the whole density's basins, so they can differ from all-electron ones. The warm-ups start from neutral atoms' density, which in a charged cell draws a harmless warning from VASP's mixer (BRMIX).", "definitions": "A positive shift is to a higher binding energy. It's that between two peaks of one sample, with one Fermi level, in the limit of few defects. A defect that moves the Fermi level also moves all the peaks together, which isn't counted. A charged defect's own potential is counted, with no screening by free carriers or by a nearby defect of the other sign. The initial-state part is from the Kohn–Sham core level in the ground state, and the screening part is the rest, which is negative where the electrons screen the hole better than at the reference. The final state is the one that an SCF with a closed shell reached, and there are no satellites, widths or intensities. Few atoms lie beside a dilute defect, so a shift doesn't show that its peak could be seen. A small v is a vacancy.", "lab_check": "This method missed its lab check, whose mark was a mean miss of 25%. On 36 shifts of a host's atom with one or two known bonds changed, r²SCAN's mean miss was 0.63 eV, or 56% of the measured shifts' mean size (59% in HSE06 and 52% in PBEsol). Of the 34 that were measured at 0.3 eV or more, it gave 33 the right sign and 1 almost no shift, but it gave the smaller shift of Si–H in silicon the wrong sign. All are lines of O, C, Si, Ge or As, so no metal's line was checked, and none was measured at a lone defect in a bulk crystal. They are of the same bond at a surface, at an interface or in a film, where its strain, screening and charge differ. Our shift was too large in 13 of the 14 where our defect was charged (mostly O–H), and too small in 15 of the 22 where it was neutral. On 6 shifts between two forms of a guest, mostly in heavily doped or implanted samples, r²SCAN's mean miss was 2.55 eV (89%), with every sign right. Most of that miss is from two shifts in SiO₂ between forms of opposite charge, which it made about 2.5 times too large.", "known_error": "In our tests in r²SCAN, a cell about twice as large moved 35 shifts at 16 charged defects by a mean 0.02 eV (1.5% of their mean size) and at most 0.08, and 12 shifts at 6 neutral ones by a mean 0.04 eV (6%) and at most 0.15, at a deep defect in silicon. A cutoff of 600 eV with harder PAW files for the light elements moved 20 shifts by a mean 0.01 eV (0.7%). Like atoms' core levels in the perfect cells differ by up to 0.04 eV, and mostly by under 0.01, so a shift of under 0.1 eV means little. Searching 61 defects again, with three times the random moves, found a lower state at 7 of their 183 stable charges (4%).", "lines": [{"line": "F 1s", "atom": "F1", "which": "the defect's own F", "neighbours_in_r²SCAN": "4 Y at 2.30 to 2.40 Å and 5 O at 2.56 to 2.63 Å", "Bader_charge_in_r²SCAN_e": -0.86, "against": "the line of F_O(+1) in the same crystal", "shift_eV": {"r²SCAN": -1.91, "HSE06": -2.0, "PBEsol": -1.71}, "agreement_between_methods": "The three methods agree on the sign. They span 0.29 eV, or 15% of their mean size.", "parts_in_r²SCAN_eV": {"initial_state": -1.72, "screening": -0.19}, "alignment_and_images_included_in_r²SCAN_eV": -0.46, "reference_sites_in_r²SCAN": [{"neighbours": "4 Y at 2.35 to 2.48 Å and 5 O at 2.87 to 3.02 Å", "Bader_charge_e": -0.86}]}, {"line": "Y 3d", "atom": "Y2", "which": "the Y whose bonds the defect changes most, or one of several such, which is on or near a site of its own, 2.2 Å from the nearest part of the defect", "neighbours_in_r²SCAN": "5 O at 2.25 to 2.35 Å and 1 F at 2.32 Å", "Bader_charge_in_r²SCAN_e": 2.04, "against": "the line of Y on the same kind of site in the perfect crystal", "shift_eV": {"r²SCAN": -0.52, "HSE06": -0.58, "PBEsol": -0.42}, "shift_from_the_mean_line_of_all_its_sites_eV": {"r²SCAN": -0.55, "HSE06": -0.6, "PBEsol": -0.45}, "agreement_between_methods": "The three methods agree on the sign. They span 0.16 eV, or 32% of their mean size.", "parts_in_r²SCAN_eV": {"initial_state": -0.09, "screening": -0.43}, "alignment_and_images_included_in_r²SCAN_eV": -0.21, "reference_sites_in_r²SCAN": [{"share": 0.25, "neighbours": "6 O at 2.28 Å", "Bader_charge_e": 2.21, "shift_from_the_mean_eV": 0.08}, {"is_this_atom's": true, "share": 0.75, "neighbours": "6 O at 2.25 to 2.33 Å", "Bader_charge_e": 2.2, "shift_from_the_mean_eV": -0.03}]}, {"line": "O 1s", "atom": "O8", "which": "of the O at and around the defect, the one with the largest initial-state shift, which is on or near a site of its own, 2.6 Å from the nearest part of the defect", "neighbours_in_r²SCAN": "4 Y at 2.21 to 2.30 Å and 1 F at 2.56 Å", "Bader_charge_in_r²SCAN_e": -1.46, "against": "the line of O in the perfect crystal", "shift_eV": {"r²SCAN": -0.51, "HSE06": -0.53, "PBEsol": -0.46}, "agreement_between_methods": "The three methods agree on the sign. They span 0.07 eV, or 14% of their mean size.", "parts_in_r²SCAN_eV": {"initial_state": -0.5, "screening": -0.01}, "alignment_and_images_included_in_r²SCAN_eV": -0.21, "reference_sites_in_r²SCAN": [{"neighbours": "4 Y at 2.25 to 2.33 Å", "Bader_charge_e": -1.47}]}], "structure_in_r²SCAN": {"shape": "One F lies between the sites, with 4 Y at 2.30 to 2.40 Å and 5 O at 2.56 to 2.63 Å. A 4-fold site of O is empty, 2.38 Å from the F.", "largest_force_eV_per_Å": 0.02, "nearest_and_most_shifted_atoms": {"columns": "atom, x, y and z (Å from the defect's middle), Bader charge (e), and initial-state shift (eV; F 1s, O 1s and Y 3d) from its own site in the perfect crystal, or for one of the defect's own atoms from its reference", "rows": ["F1 0.027 -1.190 -0.031 -0.86 -1.72", "Y2 1.554 0.080 1.170 +2.04 -0.09", "Y3 -1.353 0.035 -1.403 +2.11 -0.10", "Y4 -1.445 2.838 0.901 +1.38 -0.39", "Y5 1.252 2.485 -1.472 +2.03 -0.25", "Y6 -1.335 -2.439 1.487 +2.23 -0.10", "Y7 1.192 -2.789 -1.396 +2.23 -0.09", "O8 0.016 -0.880 2.509 -1.46 -0.50", "O9 2.557 -1.253 -0.459 -1.45 -0.48", "O10 0.104 -1.256 -2.639 -1.45 -0.39", "O11 -2.584 -1.380 -0.072 -1.45 -0.39", "O12 -0.403 -3.786 -0.068 -1.45 -0.43", "O13 -2.852 1.514 -0.410 -1.49 -0.22", "O14 -0.355 1.616 -2.796 -1.48 -0.19", "O15 2.819 1.616 -0.085 -1.48 -0.18", "O16 0.075 4.083 -0.429 -1.48 -0.21", "O17 2.431 1.509 2.814 -1.48 -0.32", "Y18 -1.394 0.169 3.842 +2.20 -0.34"]}, "references": {"F_O(+1)": "One F lies on a 4-fold site of O, with 4 Y at 2.35 to 2.48 Å and 5 O at 2.87 to 3.02 Å."}, "primitive_cell_Å": ["5.3045 5.3045 5.3045", "5.3045 -5.3045 -5.3045", "-5.3045 5.3045 -5.3045"], "supercell_matrix": [[-1, 1, 0], [0, -1, 1], [1, 2, 1]], "nearest_image_Å": 15}, "run_times": ["r²SCAN relaxation in VASP, with core levels and a triplet's single point, 2 runs (160 atoms): 1,102 to 1,728 s each on 16 vCPUs (AMD EPYC, Intel Xeon).", "r²SCAN relaxation of the perfect cell in VASP, with core levels and Bader charges (160 atoms): 566 s on 16 vCPUs (AMD EPYC).", "r²SCAN single point in VASP, and its Bader charges in critic2, 3 runs (160 atoms): 420 to 779 s each on 16 vCPUs (AMD EPYC, Intel Xeon).", "r²SCAN single points without a core hole and with each, in VASP, from a semilocal warm-up, 4 runs (160 atoms): 897 to 3,636 s each on 16 vCPUs (AMD EPYC).", "HSE06 single point without a core hole, in VASP, from a semilocal warm-up, 3 runs (160 atoms): 2,948 to 3,844 s each on 16 vCPUs (AMD EPYC).", "HSE06 single point with a core hole, in VASP, from a semilocal warm-up, 7 runs (160 atoms): 3,004 to 4,550 s each on 16 vCPUs (AMD EPYC, Intel Xeon).", "PBEsol single points without a core hole and with each, in VASP, from a semilocal warm-up, 4 runs (160 atoms): 494 to 2,536 s each on 16 vCPUs (AMD EPYC).", "PBEsol single point without a core hole, in VASP, from a semilocal warm-up (160 atoms): 256 s on 16 vCPUs (AMD EPYC)."]}